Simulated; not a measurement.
{"formula": "SrZn3Ti4O12", "space_group": "Im-3", "property": "band gap under pressure", "method": {"name": "r²SCAN, from cells of slightly less and more volume with the shape and atoms relaxed, at 0 K", "program": "dft", "known_error": "In our tests of r²SCAN on nine mostly stiff crystals without moments, the gap's dE/d ln V was on average 1.0 eV from the measured one and its dE/dP 7 meV per GPa, though a soft crystal's error per GPa can be many times that."}, "notes": ["The remaining notes are on the crystal's structure and ground state.", "The gap in r²SCAN is typically 20 to 30% too narrow, by our tests."], "caution": "Some of these results are doubtful; see the notes after them.", "values": {"gap_slope_with_pressure_meV_per_GPa": 2.4, "gap_slope_with_log_volume_eV": -0.52, "least_direct_gap_slope_with_log_volume_eV": -0.52, "hydrostatic_bulk_modulus_GPa": 219}, "structure": {"cell": {"a": 7.469}, "sites": [["Sr", "2a", 0, 0, 0], ["Zn", "6b", 0, 0.5, 0.5], ["Ti", "8c", 0.25, 0.25, 0.25], ["O", "24g", 0, 0.1861, 0.3023]], "relaxed_in": "r²SCAN", "starting_structure": "a calculated one from the Open Quantum Materials Database"}, "ground_state": {"method": "r²SCAN", "program": "dft", "energy_above_hull_meV_per_atom": 50, "band_gap_eV": 2.35, "magnetic_order": "none"}, "notes_on_the_results": {"notes": ["With 2% less and more volume (steps of 0.02 in ln V), and the shape and atoms relaxed, the pressure changes by +4.56 and −4.19 GPa, which is a bulk modulus of 219 GPa.", "The r²SCAN gap changes by +9 meV when squeezed and by −12 meV when stretched, so dE/d ln V is −0.52 eV and dE/dP is 2.4 meV per GPa.", "The gap stays direct, so the least direct gap has nearly the same slope.", "A slope of under 1 eV in the volume is within the method's error, so even its sign is unsure."]}, "run_times": {"this_property": ["r²SCAN relaxation in a fixed cell, 3 runs (20 atoms, 6×6×6 k-mesh): from 7 s (1 step) to 9 s (3 steps) on 16 vCPUs (AMD EPYC), summing to 24 s.", "r²SCAN single point with band energies, 3 runs (20 atoms, 4×4×4 k-mesh, bands at 25 k-points): 12 to 25 s each on 4 vCPUs (Intel Xeon), summing to 62 s.", "Together these used 11 vCPU-minutes."]}}